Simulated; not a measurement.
{"formula": "AsTeAt", "space_group": "P3m1", "property": "effective masses", "method": {"name": "r²SCAN+rVV10 without spin–orbit coupling or phonons, as the bare bands' conductivity masses, averaged over each edge's carriers at 300 K", "program": "The DFT code and BoltzTraP2 26.3.1", "known_error": "In our tests on two lead chalcogenides, of whose gaps spin–orbit coupling takes much, masses without it were about four times the measured ones or more."}, "notes": ["A carrier's mass is the harmonic mean over directions.", "The distance to the next band is the least at one k-point, among the states within 0.1 eV of the edge.", "Coordinates of k are in the reciprocal axes of the conventional cell.", "The remaining notes are on the crystal's structure and ground state.", "Nearly all the compounds of At from which the hull is built are copies of like elements' compounds, so a missing competing phase is likelier than usual.", "Spin–orbit coupling, left out unless a result names it, is strong in At. In our r²SCAN tests it raised four astatides' formation energies by 0.2 eV per At atom, lowered KAtF₄'s by as much, and narrowed the astatides' gaps by up to 0.9 eV.", "The ground state's two gaps alone don't show whether spin–orbit coupling has inverted the bands.", "Without spin–orbit coupling, a narrow gap in r²SCAN+rVV10 of a compound of Sb, Te, Hg or Tl can be too wide as well as too narrow.", "With spin–orbit coupling a gap in r²SCAN+rVV10 is usually too narrow, unless the bands are inverted, so it needn't be nearer the real one than the gap without."], "caution": "Some of these results are doubtful; see the notes after them.", "structure": {"cell": {"a": 4.092, "c": 6.821}, "sites": [["As", "1a", 0, 0, 0], ["Te", "1b", "1/3", "2/3", 0.2228], ["At", "1c", "2/3", "1/3", 0.7037]], "relaxed_in": "r²SCAN+rVV10", "starting_structure": "a guess, made by putting other elements into another crystal's structure, with its cell estimated from like compounds, by learned potentials and a fit to DFT's volumes"}, "values": {"electron_mass_mₑ": 0.25, "electron_masses_by_direction_mₑ": {"in the ab plane": 0.21, "along c": 0.39}, "electron_density_of_states_mass_mₑ": 0.62, "effective_density_of_conduction_states_at_300_K_per_cm3": 1.2e+19, "conduction_bottom_at": "A", "distance_to_the_next_conduction_band_eV": 0.45, "hole_mass_mₑ": 0.51, "hole_masses_by_direction_mₑ": {"in the ab plane": 0.42, "along c": 0.83}, "hole_density_of_states_mass_mₑ": 2.9, "effective_density_of_valence_states_at_300_K_per_cm3": 1.2e+20, "valence_top_at": "near k = (0.13, 0, 0.29)", "distance_to_the_next_valence_band_eV": 0.36}, "ground_state": {"method": "r²SCAN+rVV10", "program": "dft", "energy_above_hull_meV_per_atom": 9, "magnetic_order": "none"}, "notes_on_the_results": {"notes": ["Spin–orbit coupling, which is left out, takes much of HSE06's gap, so the real masses may be far from these, and even several times lighter.", "Spin–orbit coupling may invert these bands, which would make these masses false.", "The remaining notes are on the crystal's structure and ground state.", "The crystal lies 9 meV per atom above another structure of this formula, one built by analogy with a form of AsSeI, in space group P2_1/m."]}, "run_times": {"this_property": ["r²SCAN+rVV10 single point with band energies, 6 runs (3 atoms, 288 k-points): from 10 s (bands at 1 k-point) to 46 s (bands at 320 k-points) on 4 vCPUs, summing to 2.9 min.", "BoltzTraP2, band interpolation and Boltzmann transport (3 atoms, 4 bands, 565 irreducible k-points): 11 s on 4 vCPUs (AMD EPYC).", "Together these used 12 vCPU-minutes."]}}